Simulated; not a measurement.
{"formula": "CaSiP2", "space_group": "I-42d", "property": "surface energy and band edges", "of": {"face": "(1 0 1)", "terminations": ["Ca, with P at 0.63 Å beneath it as cut", "P, with Si at 0.24 Å beneath it as cut"]}, "method": {"name": "r²SCAN on a slab", "program": "dft"}, "notes": ["The slab's two sides differ, so its energy and stress are their means, and any pair of numbers is in the order of the terminations.", "The slab is bare and stoichiometric. A learned potential (PET-OMat) chose its cut.", "The remaining notes are on the crystal's structure and ground state.", "The gap in r²SCAN is typically 20 to 30% too narrow, by our tests."], "caution": "Some of these results are doubtful; see the notes after them.", "values": {"mean_surface_energy_J_per_m2": null, "ionisation_energy_eV": null, "electron_affinity_eV": null}, "structure": {"cell": {"a": 6.594, "c": 7.969}, "sites": [["Ca", "4a", 0, 0, 0], ["Si", "4b", 0, 0, 0.5], ["P", "8d", 0.3278, 0.25, 0.125]], "relaxed_in": "r²SCAN", "starting_structure": "a calculated one from the Alexandria database", "slab": {"atoms": 32, "thickness_A": 20.3, "surface_cell": {"a": 6.13, "b": 6.13, "gamma": 65.0}}}, "ground_state": {"method": "r²SCAN", "program": "dft", "energy_above_hull_meV_per_atom": 27, "magnetic_order": "none"}, "notes_on_the_results": {"notes": ["As cut, the slab has an electric field inside, from a polar cut or from charge that passes between its sides, and it wasn't relaxed. Another termination of this face needn't have one. Such a field tilts a slab's levels, and makes its energy depend on its thickness. So its figures are unreliable, and none is given as a value.", "The cut breaks 8.8 Ca–P (2.90 Å) and 2.9 Si–P (2.24 Å) bonds per nm², besides 8.8 Ca–P (3.60 Å) contacts, for the two new faces together.", "The remaining notes are on the crystal's structure and ground state.", "Another structure of this formula, one from the Materials Project in space group P4_12_12, lies 13 meV per atom below the crystal."], "on_the_method": {"known_error": "None applies, since it gives no value."}}, "run_times": {"this_property": ["The learned potential PET-OMat, first guess at the structure, which DFT may not use (8 atoms): 10 s on 4 vCPUs (AMD EPYC).", "The learned potential PET-OMat, screening and relaxations of candidate slabs, 3 runs (at most 128 atoms): from 85 s (1 face) to 7.9 min (13 faces) on 16 vCPUs, summing to 12 min.", "r²SCAN relaxation in a fixed cell, 6 runs (cell with vacuum): from 19 s (24 atoms, 9 k-points, 6 steps) to 1.9 min (64 atoms, 12 k-points, 9 steps) on 16 vCPUs (Intel Xeon), summing to 5.6 min.", "r²SCAN single point, 10 runs: from 9 s (24 atoms, 4 k-points, cell with vacuum) to 99 s (8 atoms, 1,053 k-points) on 4 vCPUs (Intel Xeon), summing to 5.9 min.", "r²SCAN single point, 10 runs: from 24 s (48 atoms, 6 k-points, cell with vacuum) to 3.6 min (64 atoms, 54 k-points, cell with vacuum) on 16 vCPUs (Intel Xeon), summing to 12 min.", "r²SCAN single point with band energies, 3 runs (cell with vacuum): from 57 s (40 atoms, 16 k-points, bands at 20 k-points) to 1.9 min (64 atoms, 15 k-points, bands at 14 k-points) on 16 vCPUs (Intel Xeon), summing to 4.2 min.", "r²SCAN single point with band energies (8 atoms, 75 k-points, bands at 1 k-point): 8 s on 4 vCPUs (Intel Xeon).", "HSE06 single point with band energies (8 atoms, 75 k-points, bands at 4 k-points): 21 s on 16 vCPUs (Intel Xeon).", "HSE06 single point, 3 runs (cell with vacuum): from 24 s (24 atoms, 4 k-points) to 3.5 min (48 atoms, 6 k-points) on 16 vCPUs (Intel Xeon), summing to 4.4 min.", "Together these used 11 vCPU-hours.", "These runs were for 5 cuts of its faces together."]}}